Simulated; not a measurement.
{"series": "Core levels of the products of the adsorption of the hydrides of Si, P, S and Cl on bare Si(100), with buckled dimers (p(2×2))", "what_changes": "the element", "about": "These values are gathered from the members' own records, and the series may have further members that aren't given here. A pair of members is compared in the methods that have both. The methods disagree on it if two put it in opposite orders, each by more than any stated margin, and it's otherwise too close to tell if one is within that margin. Signs are counted likewise. A percentage is null where the mean size is within the margin. Agreement between methods doesn't show that they're right.", "quantities": [{"quantity": "shift of the named atom's line from the free molecule's, in eV", "methods_and_checks": ["Plane-wave PAW DFT in VASP 6.6.1, as the difference of total energies with and without a core hole, corrected on a surface for the hole's periodic images. Each functional takes the same structure, which r²SCAN+rVV10 in our DFT code relaxed, mostly from a learned potential's proposal. Each element's binding energies are tied to one measured line, so the functionals' agreement on their size shows little, and it's their changes between members that test them. The runs have a frozen core, and on our test molecules r²SCAN's 2p shifts of Al, Si, P and S were on average 6 to 7% larger than all-electron PySCF's, by up to 0.6 eV, and some metals' were off by as large a share or more. A small shift whose initial- and final-state parts nearly cancel can be off by a larger one. A member with unlike atoms of an element gives the sort that its note names. Unless the quantity names an element, that atom can be of another element from one member to the next, as the one that binds comes first. Outside metals each face has its own zero, its vacuum level, so a change of binding energy between faces includes that of their potentials, and spectra wouldn't show it as it stands. Members can differ in their site and coverage, and their own records have the known errors."], "members": [{"member": "SiH4", "note": "2p3/2 of Si in SiH3, bonded to 3 H, and to Si of the surface; counted from free SiH4's Si bonded to 4 H; its own record has a doubt; its sort is unchecked against measurements", "r²SCAN": -1.84, "HSE06": -1.81, "PBEsol": -1.9}, {"member": "H2S", "note": "2p3/2 of S in SH, bonded to H, and to Si of the surface; counted from free H2S's S bonded to 2 H; its own record has a doubt; its sort is unchecked against measurements", "r²SCAN": -3.04, "HSE06": -3.08, "PBEsol": -3.06}, {"member": "HCl", "note": "2p3/2 of Cl, bonded to Si of the surface; counted from free HCl's Cl bonded to H", "r²SCAN": -3.38, "HSE06": -3.44, "PBEsol": -3.43}], "agreement": {"margin": 0.1, "all methods": {"on_each_member's_sign": {"agree": 3, "disagree": 0}, "on_each_pair's_order": {"agree": 3, "disagree": 0}}, "HSE06 against r²SCAN": {"on_each_member's_sign": {"agree": 3, "disagree": 0}, "on_each_pair's_order": {"agree": 3, "disagree": 0}, "mean_difference": -0.0233, "mean_absolute_difference_as_percent_of_the_mean_size": 1.6, "mean_absolute_difference_in_changes_between_members_as_percent_of_their_mean_size": 5.8}, "PBEsol against r²SCAN": {"on_each_member's_sign": {"agree": 3, "disagree": 0}, "on_each_pair's_order": {"agree": 3, "disagree": 0}, "mean_difference": -0.0433, "mean_absolute_difference_as_percent_of_the_mean_size": 1.6, "mean_absolute_difference_in_changes_between_members_as_percent_of_their_mean_size": 2.6}}}, {"quantity": "shift from the substrate's own line, of a surface atom that the species has changed, in eV", "methods_and_checks": ["Plane-wave PAW DFT in VASP 6.6.1, as the difference of total energies with and without a core hole, corrected on a surface for the hole's periodic images. Each functional takes the same structure, which r²SCAN+rVV10 in our DFT code relaxed, mostly from a learned potential's proposal. Each element's binding energies are tied to one measured line, so the functionals' agreement on their size shows little, and it's their changes between members that test them. The runs have a frozen core, and on our test molecules r²SCAN's 2p shifts of Al, Si, P and S were on average 6 to 7% larger than all-electron PySCF's, by up to 0.6 eV, and some metals' were off by as large a share or more. A small shift whose initial- and final-state parts nearly cancel can be off by a larger one. A member with unlike atoms of an element gives the sort that its note names. Unless the quantity names an element, that atom can be of another element from one member to the next, as the one that binds comes first. Outside metals each face has its own zero, its vacuum level, so a change of binding energy between faces includes that of their potentials, and spectra wouldn't show it as it stands. Members can differ in their site and coverage, and their own records have the known errors."], "members": [{"member": "SiH4", "note": "2p3/2 of surface Si bonded to 3 Si, and to Si of the species; its own record has a doubt; its sort is unchecked against measurements", "r²SCAN": 0.19, "HSE06": 0.23, "PBEsol": 0.17}, {"member": "H2S", "note": "2p3/2 of surface Si bonded to 3 Si, and to S of the species; its own record has a doubt; its sort is unchecked against measurements", "r²SCAN": 0.31, "HSE06": 0.3, "PBEsol": 0.3}, {"member": "HCl", "note": "2p3/2 of surface Si bonded to 3 Si, and to Cl of the species", "r²SCAN": 0.82, "HSE06": 0.83, "PBEsol": 0.76}], "agreement": {"margin": 0.1, "all methods": {"on_each_member's_sign": {"agree": 3, "disagree": 0}, "on_each_pair's_order": {"agree": 2, "disagree": 0, "too_close_to_tell": 1}}, "HSE06 against r²SCAN": {"on_each_member's_sign": {"agree": 3, "disagree": 0}, "on_each_pair's_order": {"agree": 2, "disagree": 0, "too_close_to_tell": 1}, "mean_difference": 0.0133, "mean_absolute_difference_as_percent_of_the_mean_size": 4.5, "mean_absolute_difference_in_changes_between_members_as_percent_of_their_mean_size": 7.9}, "PBEsol against r²SCAN": {"on_each_member's_sign": {"agree": 3, "disagree": 0}, "on_each_pair's_order": {"agree": 3, "disagree": 0}, "mean_difference": -0.03, "mean_absolute_difference_as_percent_of_the_mean_size": 6.8, "mean_absolute_difference_in_changes_between_members_as_percent_of_their_mean_size": 7.9}}}]}